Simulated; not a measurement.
{"formula": "AgCu2PS4", "space_group": "Pmn2_1", "property": "point defect", "of": {"defect": "Nd on Ag's site"}, "method": {"name": "HSE06 supercell at one k-point, with the atoms held where r²SCAN left them after a search in PBEsol, and corrected for its size, with the 4f electrons of Nd held in the core, as many as Nd³⁺ has", "program": "VASP 6.6.1, with our DFT code for the band gap and the permittivities, and pydefect 0.10.1 for the correction", "known_error": "This sort of defect wasn't checked systematically, but donors' levels deeper than 0.1 eV were 0.3 eV from measured ones on average, and anion vacancies' 0.5 eV; any level at which the 4f shell of Nd gains or loses an electron is missing, and so is any charge that needs one."}, "notes": ["Charges from +2 to 0 were calculated, in a supercell of 64 atoms whose images lie 11.6 Å apart. There, at one mean-value k-point, away from Γ, VASP relaxed ten defect structures with PBEsol, and then, with r²SCAN, the best at each charge that the defect held. A relaxation stops, often at its first step in the second functional, once it is predicted to gain under 4 meV more in the first or 8 meV in the second, and that gain is counted. One that runs out of steps may have up to 50 meV left. The size correction (after Kumagai and Oba) uses a static permittivity of 9.3 to 9.8 by axis.", "Only the nearest neighbours are listed, so longer bonds may be left out.", "The remaining notes are on the crystal's structure and ground state.", "r²SCAN puts Cu's and Ag's filled d levels too high, so such a compound's gap is typically 0.6 to 1.1 eV too narrow, and can close."], "caution": "Some of these results are doubtful; see the notes after them.", "values": {"host_band_gap_eV": 2.42, "stable_charges": [2, 0], "further_charges_may_be_stable": true, "transition_levels": [{"charges": "+2/0", "above_valence_band_eV": 1.16, "below_conduction_band_eV": 1.27}]}, "structure": {"cell": {"a": 7.634, "b": 6.267, "c": 6.176}, "sites": [["Ag", "2a", 0, 0.1481, 0], ["Cu", "4b", 0.2486, 0.3189, 0.501], ["P", "2a", 0, 0.813, 0.5087], ["S", "2a", 0, 0.1344, 0.5936], ["S", "2a", 0, 0.7789, 0.1741], ["S", "4b", 0.2204, 0.6624, 0.6334]], "relaxed_in": "r²SCAN", "starting_structure": "a calculated one from the Materials Project"}, "ground_state": {"method": "r²SCAN", "program": "our DFT code", "energy_above_hull_meV_per_atom": 0, "magnetic_order": "none"}, "notes_on_the_results": {"notes": ["VASP then ran HSE06 on three of the defect's structures and on the perfect cell, with the atoms held. Those are the states that were stable in r²SCAN or might become so, and the hybrid hasn't tested any other charge. The valence-band top is the perfect cell's highest level, moved by r²SCAN's step from its k-point to the true top, and the gap of 2.4 eV is HSE06's by our DFT code.", "As the Fermi level rises through the gap, the defect's charge goes from +2 to 0. (+2/0) lies 1.16 eV above the valence-band top and 1.27 eV below the conduction-band bottom. It takes more than one electron at once, but there the charge +1 lies 0.09 eV higher, so near that a negative U isn't shown. No negative state was found to be stable in the gap.", "Counting from the valence-band top, the study from r²SCAN's energies, in the same gap, has (+2/0) at 1.16 eV.", "At a charge of +2, it has 6 S at 2.74 to 3.34 Å and 2 Cu at 3.17 Å, where Ag had 4 S at 2.51 to 2.58 Å, and lies 1.0 Å off the site. At a charge of 0, it has 4 S at 2.62 to 2.80 Å, where Ag had 4 S at 2.51 to 2.58 Å, and lies 1.1 Å off the site, and one S atom has moved 1.1 Å towards the defect's site.", "At a charge of 0, HSE06 leaves a force of 1.0 eV/Å, net of any in the perfect cell, on an atom, so that state might gain up to some tenths of an eV by relaxing.", "The 4f electrons of Nd are held in the core, so any band edge, level or trapping that they would bring is left out. No run was made at a negative charge, since the search stops where PBEsol shows no level of the defect's own for more electrons, so such a state isn't ruled out.", "HSE06 often makes so wide a gap too narrow, by a few tenths of an eV or, in the widest, by over 2 eV, so levels may lie further from one edge or both than is given, and one just inside the true gap may be missed."]}, "run_times": {"this_property": ["Our DFT code, r²SCAN single point (16 atoms, 36 k-points): 14 s on 4 vCPUs (AMD EPYC).", "Our DFT code, HSE06 single point with band energies (16 atoms, 36 k-points, bands at 4 k-points): 96 s on 16 vCPUs (AMD EPYC).", "Our DFT code, r²SCAN single point with band energies (16 atoms, 64 k-points, bands at 4 k-points): 18 s on 4 vCPUs (AMD EPYC).", "Our DFT code, r²SCAN DFPT Γ-point phonons, permittivity and Born charges with their ground state (16 atoms, 54 k-points, 54-point k-mesh for the density and further k-points of its own for the field's response): 81 s on 16 vCPUs (AMD EPYC).", "pydefect, finite-size charge corrections, 9 runs: 2 to 3 s each on 4 vCPUs, summing to 20 s.", "Its runs, timed or not, include those on the perfect crystal, and the semilocal search for the defect's structures."]}}